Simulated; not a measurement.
{"material": "amorphous SiO₂/largely crystalline HfO₂ with an oxide layer of 75% Ac and 25% Pm", "family": "dipole layers between amorphous silica and largely crystalline hafnia", "design": {"dopant": "Ac", "codopant": "Pm", "share": 25}, "added_cations_1e14_per_cm2": {"Ac": 5.44, "Pm": 1.81}, "method": "Learned potentials made this structure. NEP89 quenched the two films, and PET-MAD relaxed them, and then, with every mass set to 25 u, melted the middle of the stack at 5000 K, held it at 3200 K for 4.5 ps, cooled it to 1400 K in 9 ps and then to 100 K, and relaxed it. r²SCAN in our DFT code at 500 eV (PAW, Γ point, dipole correction) then relaxed it for up to 12 steps, towards 0.12 eV/Å. Atoms tagged 0 stayed where the potentials put them, and those tagged 2 moved as one body. The undoped stacks' and crystalline oxides' values were calculated beforehand in our DFT code, with the same PAW files. A threshold shift is the vacuum step of a blank, which is the same stack with a layer of HfO₂, less this stack's. The learned potential is poor for open 4f shells, so it melted La in place of Pm, and only the DFT relaxation tells the two apart. There Pm is trivalent, with its 4f electrons held in the core, so their levels are left out of the gap.", "check_against_measurements": "This method missed its check: for six elements, differences between mean shifts were 0.32 V off, where 0.25 was allowed and predicting no change gives 0.44. That supports a large change's direction, and not its size. The other quantities are unchecked. No measured shift was compared for Ac. No measured shift was compared for Pm.", "limits": "There is no silicon channel, gate metal or fixed charge, and the layer was put at the interface by hand. The potentials have no explicit long-range electrostatics. PET-MAD's energies favour large dipoles more than r²SCAN's do, so it probably exaggerates differences between layers. The slab's free faces can set its gap. The melt's height is fixed by an assumed volume for each oxide, which the added thickness mostly repeats.", "note": "This is one small glass. Its step scatters from glass to glass by 0.6 to 1.2 V, depending on the layer, so only the mean of many is a prediction. A state's shares are as our DFT code divides it among the atoms, and another division would give other shares.", "caution": "Some of these results are doubtful; see the notes after them.", "zero_of_the_shifts": "The blank only adds HfO₂ to HfO₂, which should shift nothing, yet its vacuum step lies 0.26 ± 0.05 V from that of the stack with no layer, for an unknown cause. So the zero of these shifts is unsure by about that much, and those from the blank were mostly more negative than the measured ones.", "threshold_shift_of_all_cells_V": {"mean": -0.536, "standard_error": 0.059, "cells": 127, "mean_from_the_stack_with_no_layer": -0.267}, "r2SCAN": {"vacuum_step_hafnia_less_silica_eV": -0.874, "slab_gap_eV": 4.038, "highest_filled_state_shares": {"Si": 0.0, "O": 0.95, "Hf": 0.04, "Ac": 0.01, "Pm": 0.0}, "lowest_empty_state_shares": {"Si": 0.05, "O": 0.61, "Hf": 0.11, "Ac": 0.11, "Pm": 0.12}, "threshold_shift_V": -0.82, "largest_force_left_eV_per_angstrom": 0.106, "dopants": {"Ac": {"effective_coordination_number": 5.38, "oxygen_bond_angstrom": 2.54, "share_of_its_oxygens_on_Si": 0.27, "share_of_its_oxygens_on_Hf": 0.73}, "Pm": {"effective_coordination_number": 4.45, "oxygen_bond_angstrom": 2.312, "share_of_its_oxygens_on_Si": 0.9, "share_of_its_oxygens_on_Hf": 0.0}}, "Si_O_Si_bridges": 42, "oxygens_on_one_Si": 12, "O_O_bonds": 0}, "structure_from_the_learned_potentials": {"cell_angstrom": [10.5, 10.5, 30.0], "elements": "Si O O O O O Si O O O O O Si Si O Si O O O Si O O O Si O Si Si Si O O Si Si O Si Si Si O O O Si Si O Si O O Si O O O O O Si O Si O O O O Si O Si O Si O O O O O O O O O O O O O O O Hf Hf O O O O O Hf Hf Hf Hf O O O O O O O Hf O Hf Hf O Hf O Hf Hf O O O O O Hf O O O O O O Hf O O O Hf O O Hf Hf O Hf O O Hf O Hf Hf O Hf O O O O O O Hf Hf Ac O O O Pm Pm O Ac Ac O O O Ac Ac O O Ac O O O", "tags": "11011111001111111000010010000111011000100000100000101010101000101110011111122212122121211121221121222221222111211212211212111112221221221112221111111111111111111111", "positions_angstrom": [[10.358, 2.152, 11.72], [0.472, 9.433, 16.844], [5.498, 1.942, 7.871], [2.28, 8.44, 12.567], [0.242, 0.961, 12.733], [3.322, 7.632, 10.204], [2.331, 6.588, 9.501], [6.135, 4.542, 13.5], [8.62, 5.064, 6.772], [3.021, 6.167, 8.078], [3.364, 1.653, 12.652], [7.014, 6.869, 11.239], [6.276, 8.296, 11.084], [8.278, 0.471, 14.972], [4.944, 8.001, 12.028], [9.659, 5.652, 13.264], [7.095, 9.54, 11.762], [2.45, 4.68, 5.869], [6.457, 4.384, 8.1], [3.416, 8.642, 6.333], [3.221, 0.674, 7.511], [8.338, 5.86, 9.286], [1.993, 8.897, 7.128], [6.089, 3.212, 7.049], [3.242, 3.358, 18.634], [8.752, 9.887, 7.394], [2.376, 6.126, 6.563], [6.188, 8.374, 7.884], [5.011, 3.895, 6.046], [3.866, 1.876, 10.002], [1.73, 4.809, 12.016], [4.133, 1.116, 11.404], [9.232, 0.253, 6.094], [8.57, 6.647, 10.696], [5.365, 10.286, 15.288], [0.744, 7.982, 7.655], [3.233, 3.182, 7.864], [9.786, 8.64, 7.566], [0.99, 7.443, 9.166], [7.53, 5.58, 7.888], [8.826, 3.444, 6.673], [0.48, 1.343, 7.712], [0.002, 1.269, 6.152], [3.533, 9.895, 5.302], [1.995, 5.356, 10.507], [3.462, 3.5, 6.265], [7.404, 2.807, 6.201], [4.726, 8.61, 7.266], [8.807, 0.345, 8.713], [3.287, 2.171, 5.358], [9.404, 7.967, 10.866], [3.953, 1.818, 8.413], [0.074, 1.717, 10.164], [2.821, 0.724, 5.905], [3.055, 4.668, 12.925], [9.991, 2.781, 5.745], [9.151, 1.486, 15.875], [9.069, 2.975, 8.215], [6.55, 0.286, 12.658], [6.768, 6.92, 7.465], [9.789, 1.638, 8.772], [0.836, 6.633, 6.725], [3.448, 8.578, 11.511], [7.237, 9.408, 7.22], [9.054, 9.626, 14.591], [0.965, 3.359, 12.044], [3.839, 10.071, 11.036], [3.229, 7.18, 5.652], [1.272, 0.677, 5.391], [8.985, 5.451, 11.736], [5.79, 1.361, 11.67], [6.091, 8.575, 9.506], [3.828, 0.274, 18.584], [0.565, 8.729, 20.451], [0.759, 4.519, 19.818], [10.029, 5.332, 24.649], [1.972, 5.338, 24.688], [7.54, 3.59, 22.88], [10.435, 4.835, 17.934], [0.824, 0.082, 24.268], [0.741, 2.134, 20.847], [10.066, 3.582, 22.691], [1.973, 8.831, 24.688], [8.975, 5.344, 21.108], [4.773, 5.344, 24.63], [7.35, 9.069, 19.286], [3.404, 8.837, 23.153], [9.63, 3.456, 20.596], [4.002, 1.818, 17.432], [3.426, 9.035, 20.947], [4.775, 1.843, 24.631], [1.068, 0.354, 19.024], [10.066, 7.084, 22.692], [4.815, 7.089, 22.671], [3.568, 1.808, 21.01], [9.541, 2.913, 18.464], [8.657, 5.34, 23.176], [4.034, 3.891, 15.887], [8.656, 1.84, 23.175], [0.824, 7.084, 24.27], [7.542, 7.092, 22.88], [6.065, 0.092, 24.263], [4.774, 8.841, 24.627], [0.148, 0.802, 17.325], [0.825, 3.583, 24.27], [2.286, 0.084, 22.87], [4.814, 3.587, 22.675], [1.487, 4.895, 16.798], [5.422, 8.448, 19.108], [3.442, 5.07, 20.977], [6.066, 3.591, 24.263], [6.864, 0.232, 15.78], [6.437, 0.374, 19.918], [7.214, 5.342, 24.693], [4.318, 0.986, 15.605], [2.288, 3.587, 22.873], [10.029, 8.84, 24.647], [5.507, 7.467, 17.283], [7.406, 3.605, 19.904], [1.976, 1.833, 24.688], [7.38, 8.459, 17.364], [6.066, 7.091, 24.26], [3.469, 6.973, 16.972], [10.452, 6.798, 18.616], [9.655, 7.215, 20.491], [2.389, 3.428, 20.506], [4.93, 8.857, 15.854], [3.405, 1.836, 23.156], [7.216, 1.843, 24.698], [7.538, 0.093, 22.881], [3.455, 4.994, 17.38], [7.214, 8.843, 24.694], [3.404, 5.339, 23.155], [4.501, 0.086, 20.518], [2.285, 7.087, 22.868], [8.656, 8.842, 23.174], [8.676, 9.056, 20.984], [5.228, 5.615, 18.304], [5.451, 10.166, 13.657], [4.813, 0.09, 22.674], [10.034, 1.834, 24.644], [10.064, 0.08, 22.689], [10.26, 0.174, 20.55], [7.515, 1.883, 19.026], [5.967, 5.486, 20.538], [8.839, 2.674, 11.719], [8.722, 1.648, 20.977], [7.777, 7.134, 19.698], [10.402, 9.051, 12.638], [7.053, 3.82, 11.644], [7.672, 1.074, 13.521], [9.304, 7.731, 16.259], [2.169, 8.67, 18.728], [5.998, 2.273, 17.727], [9.386, 7.126, 13.855], [8.881, 5.332, 16.837], [4.578, 6.242, 14.043], [7.284, 4.053, 15.702], [0.754, 5.777, 12.881], [1.843, 1.688, 16.64], [2.262, 2.59, 14.394], [6.183, 6.236, 15.769], [8.887, 0.173, 18.746], [9.119, 4.437, 14.128]]}, "structure_after_r2SCAN": {"cell_angstrom": [10.5, 10.5, 30.0], "elements": "Si O O O O O Si O O O O O Si Si O Si O O O Si O O O Si O Si Si Si O O Si Si O Si Si Si O O O Si Si O Si O O Si O O O O O Si O Si O O O O Si O Si O Si O O O O O O O O O O O O O O O Hf Hf O O O O O Hf Hf Hf Hf O O O O O O O Hf O Hf Hf O Hf O Hf Hf O O O O O Hf O O O O O O Hf O O O Hf O O Hf Hf O Hf O O Hf O Hf Hf O Hf O O O O O O Hf Hf Ac O O O Pm Pm O Ac Ac O O O Ac Ac O O Ac O O O", "tags": "11011111001111111000010010000111011000100000100000101010101000101110011111122212122121211121221121222221222111211212211212111112221221221112221111111111111111111111", "positions_angstrom": [[10.488, 1.94, 11.655], [0.258, 9.455, 16.817], [5.498, 1.942, 7.871], [2.224, 8.378, 12.541], [0.325, 0.708, 12.628], [3.31, 7.532, 10.232], [2.289, 6.539, 9.506], [5.924, 4.418, 13.824], [8.62, 5.064, 6.772], [3.021, 6.167, 8.078], [3.341, 1.531, 12.644], [7.003, 6.877, 11.258], [6.25, 8.285, 11.088], [8.182, 0.486, 14.918], [4.91, 7.992, 12.024], [9.56, 5.541, 13.268], [7.048, 9.536, 11.772], [2.45, 4.68, 5.869], [6.457, 4.384, 8.1], [3.416, 8.642, 6.333], [3.221, 0.674, 7.511], [8.362, 5.927, 9.247], [1.993, 8.897, 7.128], [6.089, 3.212, 7.049], [3.097, 3.316, 18.653], [8.752, 9.887, 7.394], [2.376, 6.126, 6.563], [6.188, 8.374, 7.884], [5.011, 3.895, 6.046], [3.819, 1.844, 9.989], [1.691, 4.666, 11.982], [4.097, 1.058, 11.369], [9.232, 0.253, 6.094], [8.543, 6.608, 10.71], [5.269, 10.342, 15.305], [0.744, 7.982, 7.655], [3.233, 3.182, 7.864], [9.786, 8.64, 7.566], [0.985, 7.442, 9.16], [7.53, 5.58, 7.888], [8.826, 3.444, 6.673], [0.48, 1.343, 7.712], [0.002, 1.269, 6.152], [3.533, 9.895, 5.302], [1.863, 5.313, 10.491], [3.462, 3.5, 6.265], [7.404, 2.807, 6.201], [4.726, 8.61, 7.266], [8.807, 0.345, 8.713], [3.287, 2.171, 5.358], [9.433, 7.888, 10.956], [3.953, 1.818, 8.413], [0.205, 1.619, 10.082], [2.821, 0.724, 5.905], [3.045, 4.635, 12.846], [9.991, 2.781, 5.745], [9.121, 1.433, 15.811], [9.069, 2.975, 8.215], [6.472, 0.269, 12.657], [6.768, 6.92, 7.465], [9.789, 1.638, 8.772], [0.836, 6.633, 6.725], [3.407, 8.536, 11.498], [7.237, 9.408, 7.22], [8.857, 9.61, 14.443], [1.084, 3.15, 11.99], [3.8, 10.012, 10.97], [3.229, 7.18, 5.652], [1.272, 0.677, 5.391], [8.919, 5.374, 11.718], [5.74, 1.318, 11.641], [6.083, 8.569, 9.503], [3.686, 0.16, 18.581], [0.372, 8.714, 20.453], [0.585, 4.47, 19.827], [9.848, 5.269, 24.636], [1.791, 5.274, 24.675], [7.359, 3.526, 22.867], [10.318, 4.791, 17.894], [0.643, 0.019, 24.255], [0.551, 2.086, 20.856], [9.885, 3.518, 22.678], [1.792, 8.768, 24.675], [8.783, 5.305, 21.1], [4.592, 5.28, 24.616], [7.196, 9.031, 19.334], [3.223, 8.773, 23.14], [9.446, 3.42, 20.57], [3.793, 1.738, 17.488], [3.233, 8.984, 20.95], [4.594, 1.78, 24.618], [0.907, 0.352, 19.027], [9.885, 7.02, 22.679], [4.634, 7.025, 22.658], [3.364, 1.734, 21.004], [9.412, 2.847, 18.426], [8.476, 5.276, 23.163], [3.962, 3.972, 15.928], [8.475, 1.776, 23.162], [0.643, 7.021, 24.257], [7.361, 7.028, 22.867], [5.884, 0.028, 24.25], [4.592, 8.778, 24.614], [0.013, 0.827, 17.319], [0.644, 3.52, 24.257], [2.105, 0.02, 22.857], [4.632, 3.524, 22.662], [1.379, 4.792, 16.778], [5.334, 8.238, 19.275], [3.272, 5.019, 20.964], [5.885, 3.527, 24.25], [6.782, 0.278, 15.76], [6.25, 0.314, 19.946], [7.032, 5.278, 24.68], [4.243, 1.072, 15.602], [2.107, 3.524, 22.86], [9.848, 8.776, 24.634], [5.346, 7.528, 17.294], [7.295, 3.576, 19.849], [1.794, 1.77, 24.674], [7.139, 8.606, 17.394], [5.885, 7.028, 24.247], [3.315, 6.972, 17.067], [10.409, 6.742, 18.594], [9.55, 7.149, 20.458], [2.217, 3.38, 20.511], [4.749, 8.973, 15.947], [3.224, 1.773, 23.143], [7.035, 1.78, 24.685], [7.357, 0.03, 22.868], [3.309, 4.982, 17.428], [7.032, 8.779, 24.68], [3.223, 5.275, 23.142], [4.309, 0.018, 20.53], [2.104, 7.023, 22.855], [8.475, 8.779, 23.161], [8.49, 8.954, 21.007], [5.2, 5.528, 18.161], [5.391, 10.148, 13.68], [4.632, 0.026, 22.661], [9.852, 1.77, 24.631], [9.883, 0.016, 22.676], [10.098, 0.146, 20.539], [7.351, 1.801, 19.058], [5.885, 5.569, 20.482], [8.99, 2.455, 11.666], [8.534, 1.604, 20.977], [7.772, 7.08, 19.527], [10.388, 8.939, 12.699], [7.316, 3.598, 12.292], [7.536, 1.178, 13.505], [9.025, 7.736, 16.245], [1.944, 8.635, 18.659], [5.808, 2.199, 17.788], [9.432, 7.021, 13.883], [8.807, 5.319, 16.789], [4.505, 6.225, 14.008], [6.846, 4.136, 16.077], [0.66, 5.448, 12.971], [1.763, 1.649, 16.671], [2.33, 2.558, 14.39], [6.156, 6.463, 15.778], [8.727, 0.142, 18.781], [8.754, 4.355, 13.991]]}, "notes_on_the_results": {"known_limit": "Where our DFT code holds a lanthanide's 4f shell in the core, it uses pslibrary's PAW files with an added f projector. That projector was set by agreement with VASP, so a repeat in VASP isn't wholly independent. "}, "run_times": ["melt and quench of 2 cells with the learned potential PET-MAD, 64 runs (164 atoms): 2,032 to 6,404 s each on 4 vCPUs (AMD EPYC, Intel Xeon).", "r²SCAN relaxation in our DFT code, 127 runs (164 atoms): 385 to 2,608 s each on 16 vCPUs (AMD EPYC, Intel Xeon).", "HSE06 single point in our DFT code, 4 runs (164 atoms): 927 to 1,540 s each on 16 vCPUs (AMD EPYC)."]}